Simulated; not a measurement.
{"step": "RuCl4* + SiI3* → RuCl3* + SiClI3*", "face": "CsCl-type RuSi(110)", "about": "Part of a network of reactions for the thermal atomic layer deposition of RuSi on itself. The slab was cut from the crystal at rev-vdW-DF2's lattice (a = 2.931 Å), and is 6.3 Å thick, with its lowest 50% of atoms held and Ru and Si outermost. In rev-vdW-DF2 it had the lowest surface energy of 8 endings of 5 low-index faces that aren't polar, each in its smallest cell, at chemical potentials midway between those of the film's equilibria with its two neighbouring solids. In rev-vdW-DF2's tests of this slab with Cl, CO and an adatom, a finer k-mesh than the energies' moved an energy of adsorption by up to 0.03 eV (1.5%), a wider cell (where the site was the same) by 0.02 eV (1.1%), and more held layers by 0.04 eV (2.2%), where the percentages are of those energies' mean size. The film is taken to be this form of the crystal, though it may grow in another, or be amorphous.", "method": "Plane-wave PAW DFT in our DFT code. rev-vdW-DF2 made the structures and vibrations, from starts that learned potentials proposed, and r²SCAN+rVV10, optB88-vdW and RPBE are single points on those structures. optB88-vdW is close kin to rev-vdW-DF2, so their agreement shows little, and RPBE has no dispersion, so it binds large fragments too weakly. A star marks what is adsorbed. Each fragment is alone in its cell on a clean face, where a film that grows is crowded and rough. Energies are electronic, with no zero-point energy unless they say so. The slab is Ru56Si56, with its lowest 56 atoms held, in a cell of 1.70 nm² by 25 Å, with a dipole correction. Its k-mesh is 2×2 shifted for structures and 3×3 for energies, which are extrapolated from a Gaussian smearing of 0.2 eV. Each energy had a search for lower electronic states. rev-vdW-DF2's also tested for a magnet, and the other methods have spin only where it found one. Wavenumbers are with the slab held still, so by the reduced mass the stretch of a bond to one of its atoms is too low, by up to about half where that atom is much the lighter. Reactants and products are each at their lowest found, and apart, from runs that aren't among those timed here. For a metal complex that any cycle doses, a whole silane, H2, O2, O3 and N2O, that is only among the forms in which it lands from the gas. Atoms count as bonded within 1.22 times the sum of their covalent radii plus 0.1 Å, and hollows of different stacking aren't told apart.", "search": "The learned potential PET-MAD began 36 scans and 80 guesses with the bonds half made, and refined the lowest, which it also tried at 24 other places. Another learned potential climbed from 32 copies of the lowest tops. DFT tried 1 of the lowest paths, and a lower one may exist. Moves between sites and conformers are taken to be faster than the step. One calculator jumped between all these structures, which is the likely cause of any warning on its trajectory's energy.", "known_errors": ["Against 15 barriers of small molecules on Ru, Rh, Ir and NiAl, derived from measurements (three are those of functionals that match molecular beams, one of them RPBE), the mean absolute error was 0.41 eV (46% of the mean size) in rev-vdW-DF2, 0.50 (55%) in r²SCAN+rVV10, 0.35 (39%) in optB88-vdW and 0.16 (18%) in RPBE. On average rev-vdW-DF2 put the 7 from the gas 0.56 eV (77%) too low, the 5 splittings on the surface 0.29 eV (31%) too low and the 3 recombinations 0.28 eV (22%) too high. In rev-vdW-DF2, 29 differences between them of over 0.2 eV (0.87 on average) were 58% off, and 86% had the right sign. So rev-vdW-DF2 missed our pass mark (0.2 eV and 25%, with differences under 50% off and 85% right in sign). RPBE met it. Trends between faces are barely tested. No measured case had a halogen, a precursor or a large ligand, or was on Mo or a silicide.", "In all 26 whole reactions that were checked against tabulated enthalpies (of metal halides, carbonyls and RuO₄), all four methods put the way from the gaseous precursor to the film too far uphill, by a mean 1.6 to 1.9 eV a molecule (47% to 57% of the mean size). Their spread doesn't show this error, and how it's shared among the steps is unknown.", "A random 162 steps were searched again on PET-MAD alone, about three times as hard and from another seed. In rev-vdW-DF2 its top was over 0.1 eV lower (about 14% of a typical barrier) in 24, and that much higher in 11. Only 10 of the lower ones were converged saddles that lead to the products, and those were at most 0.5 eV lower.", "As a test of the program alone, VASP made r²SCAN+rVV10 single points on the same structures for 1099 steps of smaller fragments without spin. Its barriers differed from our DFT code's by a mean 0.004 eV (0.6% of their mean size), and by at most 0.03."], "outcome": "On the lowest proposed path DFT couldn't converge this step's saddle, so the barrier is only an estimate, which may be too high or too low. The top is no stationary point: DFT relaxed it with its reacting coordinates held where PET-MAD's path was highest, and with springs on any other bond within the adsorbate that was about to part. ", "reaction_energy_eV": {"rev-vdW-DF2": 1.24, "r²SCAN+rVV10": 1.29, "optB88-vdW": 1.16, "RPBE": 0.67, "range": "0.62 eV, 57% of their mean size (0.13 eV without RPBE)", "signs": "agree"}, "in_rev-vdW-DF2": {"apart": {"RuCl4*": "Ru to 2 Ru and 1 Si; Cl to 1 Ru (×4)", "SiI3*": "I to 1 Ru (×2); Si to 1 Ru", "RuCl3*": "Ru to 2 Ru and 2 Si; Cl to 1 Ru (×2)", "SiClI3*": "I to 1 Ru (×2)"}, "at_the_top": {"bonds_to_the_slab_Å": {"Ru1–Si(s)": [2.43, 2.49], "Ru1–Ru(s)": [2.93, 2.97], "Cl2–Ru(s)": [2.56], "Cl3–Si(s)": [2.62], "Cl3–Ru(s)": [2.8], "Cl4–Ru(s)": [2.7], "Cl5–Ru(s)": [2.61], "Si7–Si(s)": [2.63], "I8–Ru(s)": [2.79, 3.17], "I8–Si(s)": [3.02], "I9–Ru(s)": [2.75]}, "own_bonds_Å": {"Ru1–Cl2": 2.34, "Ru1–Cl3": 2.46, "Ru1–Cl4": 2.45, "Ru1–Cl5": 2.42, "Cl5–Si7": 2.59, "I6–Si7": 2.52, "Si7–I8": 3.01, "Si7–I9": 2.68}, "bader_charge_e": -1.55, "bader_charges_e": {"Ru1": 0.32, "Cl2": -0.44, "Cl3": -0.47, "Cl4": -0.47, "Cl5": -0.49, "I6": -0.37, "Si7": 0.84, "I8": -0.23, "I9": -0.24}, "work_function_eV": {"clean": 5.13, "with_it": 5.22}, "d_band_centre_of_the_bonded_atoms_when_clean_eV": -1.32, "largest_move_of_a_slab_atom_Å": 0.17, "wavenumbers_cm-1": "33i 25 33 41 51 55 57 63 70 77 85 106 112 129 130 144 153 157 160 189 195 213 226 245 254 301 330", "structure_Å": "Ru1 0.00 0.00 1.90; Cl2 -0.79 2.15 2.38; Cl3 -2.34 -0.59 2.34; Cl4 2.35 0.54 2.30; Cl5 0.86 -2.20 2.44; I6 3.53 -1.87 5.11; Si7 3.43 -2.40 2.65; I8 6.43 -2.38 2.41; I9 3.23 -5.08 2.70; Si(s) 1.05 0.85 -0.11; Si(s) -1.27 -0.91 -0.03; Ru(s) -1.31 1.76 -0.10; Ru(s) 1.10 -1.80 -0.13; Ru(s) -3.66 -0.02 -0.06; Ru(s) 3.44 0.00 -0.12; Si(s) 3.54 -2.51 0.03; Si(s) 5.83 -0.78 -0.08; Ru(s) 8.22 -1.71 -0.12; Ru(s) 5.94 -3.41 -0.14; Ru(s) 3.46 -5.10 -0.05"}}, "notes": ["SiClI3* is taken as it lands from the gas, with no full bond from its Si to the slab. A form with one may be much lower, and may be the one in which it lands on another face.", "Whatever has over nine atoms other than H, or touched its own image, is in a wider cell than the rest. Each energy is taken against its own cell's clean slab.", "Past the top further bonds part, to give Ru(SiClI)Cl3* + 2 I*, so the path doesn't end at the equation's products, and any backward rate follows only from detailed balance.", "In rev-vdW-DF2 the top lies below the reactants or the products, so the barrier is only the rise to the higher of those."], "run_times": ["a search for a fragment's poses with the learned potential PET-MAD (117 atoms): 687 s on 16 vCPUs (AMD EPYC).", "a search for a step's saddles with the learned potential PET-MAD (121 atoms): 6,455 s on 16 vCPUs (Intel Xeon).", "rev-vdW-DF2 search for a saddle and its ends in our DFT code, with the learned potential PET-MAD choosing the steps, 2 runs (121 atoms): 2,077 to 4,346 s each on 16 vCPUs (AMD EPYC, Intel Xeon).", "rev-vdW-DF2 relaxation of a slab in our DFT code (112 atoms): 51 s on 16 vCPUs (AMD EPYC).", "rev-vdW-DF2 single point on a slab in our DFT code, with a search for lower electronic states, 3 runs (112 to 121 atoms): 32 to 507 s each on 16 vCPUs (AMD EPYC).", "r²SCAN+rVV10 single point on a slab in our DFT code, with a search for lower electronic states, 2 runs (112 to 121 atoms): 232 to 647 s each on 16 vCPUs (AMD EPYC, Intel Xeon).", "optB88-vdW single point on a slab in our DFT code, with a search for lower electronic states, 2 runs (112 to 121 atoms): 64 to 90 s each on 16 vCPUs (AMD EPYC).", "RPBE single point on a slab in our DFT code, with a search for lower electronic states, 2 runs (112 to 121 atoms): 51 to 140 s each on 16 vCPUs (AMD EPYC, Intel Xeon).", "searches for saddles and their ends with a learned potential, and not DFT (121 atoms): 30 s on one shared H100.", "rev-vdW-DF2 force constants of an adsorbate by finite differences in our DFT code, 2 runs (121 atoms): 651 to 1,837 s each on 16 vCPUs (AMD EPYC, Intel Xeon)."]}